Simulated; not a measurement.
{"property": "XPS core-level shifts at a defect", "host": "Hf₀.₅Zr₀.₅O₂ in hafnia's polar orthorhombic form, with Hf and Zr in alternate (001) planes", "formula": "HfZrO4", "space_group": "Pc", "defect": "W on a site of Hf next to a vacancy of Zr", "symbol": "W_Hf–v_Zr(-2)", "charge": -2, "series": ["Core-level shifts of W in Hf₀.₅Zr₀.₅O₂ in hafnia's polar orthorhombic form, with Hf and Zr in alternate (001) planes", "Core-level shifts of the host's atoms around a guest on a site of Hf next to a vacancy of Zr in Hf₀.₅Zr₀.₅O₂ in hafnia's polar orthorhombic form, with Hf and Zr in alternate (001) planes"], "method": "Every value is calculated by DFT, and not measured, in the plane-wave PAW program VASP 6.6.1. The cell has 144 sites, on a lattice from r²SCAN in our DFT code, with one mean-value k-point, a cutoff of 410 eV and the PAW files Hf_sv_GW, O, W_sv and Zr_sv. The start is the lowest state of this charge in an earlier search of many sites, shapes and spins, in r²SCAN and HSE06. Its relaxation is in the meta-GGA r²SCAN, as a closed shell. That state's bonds, charges and core levels are used to choose at most three atoms, within 5.5 Å of the defect. On that structure, r²SCAN, the screened hybrid HSE06 and the GGA PBEsol give each one's binding energy as the difference of two total energies (ΔSCF), without and with a whole core hole. Its electron leaves the cell, the valence electrons relax, and the atoms and the other core electrons are held. The hole has no spin, and there is no spin–orbit coupling. Such an energy holds a constant of the PAW file, so only its shift is given, from a reference in the same supercell. Our own code aligns each cell with the perfect one by its far atoms' core levels, and takes out the potential of a charged defect's images, as Kumagai and Oba's point charges (Phys. Rev. B 89, 195205) in the crystal's calculated static permittivity. Bader charges are from critic2, with the smooth valence density summed in the whole density's basins, so they can differ from all-electron ones. The warm-ups start from neutral atoms' density, which in a charged cell draws a harmless warning from VASP's mixer (BRMIX).", "definitions": "A positive shift is to a higher binding energy. It's that between two peaks of one sample, with one Fermi level, in the limit of few defects. A defect that moves the Fermi level also moves all the peaks together, which isn't counted. A charged defect's own potential is counted, with no screening by free carriers or by a nearby defect of the other sign. The initial-state part is from the Kohn–Sham core level in the ground state, and the screening part is the rest, which is negative where the electrons screen the hole better than at the reference. The final state is the one that an SCF with a closed shell reached, and there are no satellites, widths or intensities. Few atoms lie beside a dilute defect, so a shift doesn't show that its peak could be seen. A small v is a vacancy.", "lab_check": "This method missed its lab check, whose mark was a mean miss of 25%. On 36 shifts of a host's atom with one or two known bonds changed, r²SCAN's mean miss was 0.63 eV, or 56% of the measured shifts' mean size (59% in HSE06 and 52% in PBEsol). Of the 34 that were measured at 0.3 eV or more, it gave 33 the right sign and 1 almost no shift, but it gave the smaller shift of Si–H in silicon the wrong sign. All are lines of O, C, Si, Ge or As, so no metal's line was checked, and none was measured at a lone defect in a bulk crystal. They are of the same bond at a surface, at an interface or in a film, where its strain, screening and charge differ. Our shift was too large in 13 of the 14 where our defect was charged (mostly O–H), and too small in 15 of the 22 where it was neutral. On 6 shifts between two forms of a guest, mostly in heavily doped or implanted samples, r²SCAN's mean miss was 2.55 eV (89%), with every sign right. Most of that miss is from two shifts in SiO₂ between forms of opposite charge, which it made about 2.5 times too large.", "known_error": "In our tests in r²SCAN, a cell about twice as large moved 35 shifts at 16 charged defects by a mean 0.02 eV (1.5% of their mean size) and at most 0.08, and 12 shifts at 6 neutral ones by a mean 0.04 eV (6%) and at most 0.15, at a deep defect in silicon. A cutoff of 600 eV with harder PAW files for the light elements moved 20 shifts by a mean 0.01 eV (0.7%). Like atoms' core levels in the perfect cells differ by up to 0.04 eV, and mostly by under 0.01, so a shift of under 0.1 eV means little. Searching 61 defects again, with three times the random moves, found a lower state at 7 of their 183 stable charges (4%).", "lines": [{"line": "W 4f", "atom": "W1", "which": "the defect's own W", "neighbours_in_r²SCAN": "7 O at 1.78 to 2.58 Å", "Bader_charge_in_r²SCAN_e": 2.99, "against": "the line of W_Hf(+2) in the same crystal", "shift_eV": {"r²SCAN": -0.77, "HSE06": -0.79, "PBEsol": -0.77}, "agreement_between_methods": "The three methods agree on the sign. They span 0.02 eV, or 3% of their mean size.", "parts_in_r²SCAN_eV": {"initial_state": -0.91, "screening": 0.14}, "alignment_and_images_included_in_r²SCAN_eV": -0.74, "reference_sites_in_r²SCAN": [{"neighbours": "7 O at 1.84 to 2.19 Å", "Bader_charge_e": 3.06}]}, {"line": "O 1s", "atom": "O2", "which": "the O whose bonds the defect changes most, or one of several such, which is on or near a site of its own, 1.8 Å from the nearest part of the defect", "neighbours_in_r²SCAN": "1 W at 1.78 Å and 1 Zr at 2.25 Å", "Bader_charge_in_r²SCAN_e": -0.99, "against": "the line of O on the same kind of site in the perfect crystal", "shift_eV": {"r²SCAN": 0.45, "HSE06": 0.52, "PBEsol": 0.39}, "shift_from_the_mean_line_of_all_its_sites_eV": {"r²SCAN": 0.23, "HSE06": 0.28, "PBEsol": 0.17}, "agreement_between_methods": "The three methods agree on the sign. They span 0.13 eV, or 29% of their mean size.", "parts_in_r²SCAN_eV": {"initial_state": 0.86, "screening": -0.41}, "alignment_and_images_included_in_r²SCAN_eV": -0.47, "reference_sites_in_r²SCAN": [{"share": 0.25, "neighbours": "2 Hf at 2.12 to 2.24 Å and 2 Zr at 2.15 to 2.26 Å", "Bader_charge_e": -1.34, "shift_from_the_mean_eV": 0.21}, {"share": 0.25, "neighbours": "2 Hf at 2.13 to 2.25 Å and 2 Zr at 2.13 to 2.26 Å", "Bader_charge_e": -1.34, "shift_from_the_mean_eV": 0.23}, {"share": 0.25, "neighbours": "2 Hf at 2.04 to 2.13 Å and 1 Zr at 2.17 Å", "Bader_charge_e": -1.32, "shift_from_the_mean_eV": -0.22}, {"is_this_atom's": true, "share": 0.25, "neighbours": "2 Zr at 2.04 to 2.16 Å and 1 Hf at 2.13 Å", "Bader_charge_e": -1.32, "shift_from_the_mean_eV": -0.22}]}, {"line": "O 1s", "atom": "O3", "which": "of the O at and around the defect, the one with the largest initial-state shift, which is on or near a site of its own, 1.8 Å from the nearest part of the defect", "neighbours_in_r²SCAN": "1 W at 1.83 Å, 1 Hf at 2.34 Å and 1 Zr at 2.39 Å", "Bader_charge_in_r²SCAN_e": -1.15, "against": "the line of O on the same kind of site in the perfect crystal", "shift_eV": {"r²SCAN": 0.78, "HSE06": 0.82, "PBEsol": 0.71}, "shift_from_the_mean_line_of_all_its_sites_eV": {"r²SCAN": 0.56, "HSE06": 0.58, "PBEsol": 0.48}, "agreement_between_methods": "The three methods agree on the sign. They span 0.11 eV, or 14% of their mean size.", "parts_in_r²SCAN_eV": {"initial_state": 1.11, "screening": -0.33}, "alignment_and_images_included_in_r²SCAN_eV": -0.47, "reference_sites_in_r²SCAN": [{"share": 0.25, "neighbours": "2 Hf at 2.12 to 2.24 Å and 2 Zr at 2.15 to 2.26 Å", "Bader_charge_e": -1.34, "shift_from_the_mean_eV": 0.21}, {"share": 0.25, "neighbours": "2 Hf at 2.13 to 2.25 Å and 2 Zr at 2.13 to 2.26 Å", "Bader_charge_e": -1.34, "shift_from_the_mean_eV": 0.23}, {"is_this_atom's": true, "share": 0.25, "neighbours": "2 Hf at 2.04 to 2.13 Å and 1 Zr at 2.17 Å", "Bader_charge_e": -1.32, "shift_from_the_mean_eV": -0.22}, {"share": 0.25, "neighbours": "2 Zr at 2.04 to 2.16 Å and 1 Hf at 2.13 Å", "Bader_charge_e": -1.32, "shift_from_the_mean_eV": -0.22}]}], "structure_in_r²SCAN": {"shape": "One W lies on a 7-fold site of Hf, with 7 O at 1.78 to 2.58 Å. A 7-fold site of Zr is empty, 3.57 Å from the W.", "largest_force_eV_per_Å": 0.03, "triplet_above_the_closed_shell_at_this_structure_and_k_point_eV": 3.26, "nearest_and_most_shifted_atoms": {"columns": "atom, x, y and z (Å from the defect's middle), Bader charge (e), and initial-state shift (eV; O 1s, W 4f and Zr 3d) from its own site in the perfect crystal, or for one of the defect's own atoms from its reference", "rows": ["W1 0.228 -1.291 -1.208 +2.99 -0.91", "O2 0.650 -0.464 0.309 -0.99 +0.86", "O3 -0.734 0.038 -2.025 -1.15 +1.11", "O4 -1.101 -2.381 -0.218 -1.27 +0.39", "O5 1.855 -0.421 -1.976 -1.26 +0.44", "O6 1.050 -2.649 -2.483 -1.28 +0.38", "O7 1.434 -2.752 -0.047 -1.32 -0.07", "O8 1.297 2.340 2.530 -1.26 -1.10", "O9 -2.096 0.226 0.392 -1.23 -0.86", "O10 -1.532 2.768 2.588 -1.27 -0.91", "O11 -1.467 2.844 -0.188 -1.28 -0.99", "O12 1.496 2.442 -0.188 -1.26 -0.79", "O13 -0.809 0.289 3.446 -1.24 -0.96", "O14 -1.556 -2.464 -2.664 -1.30 -0.45", "O15 1.857 -0.415 3.047 -1.31 -0.24", "Zr16 2.474 -1.376 1.262 +2.66 -0.09"]}, "references": {"W_Hf(+2)": "One W lies on a 7-fold site of Hf, with 7 O at 1.84 to 2.19 Å."}, "primitive_cell_Å": ["0.0000 5.0511 0.0000", "-0.0077 0.0000 5.0781", "5.2654 0.0000 -0.0080"], "supercell_matrix": [[-2, 1, -1], [1, -2, -1], [-1, -2, 1]], "nearest_image_Å": 12.5}, "run_times": ["r²SCAN relaxation in VASP, with core levels and a triplet's single point, 2 runs (143 to 144 atoms): 1,136 to 1,240 s each on 16 vCPUs (AMD EPYC, Intel Xeon).", "r²SCAN relaxation of the perfect cell in VASP, with core levels (144 atoms): 748 s on 16 vCPUs (AMD EPYC).", "r²SCAN single point in VASP, and its Bader charges in critic2, 3 runs (143 to 144 atoms): 243 to 328 s each on 16 vCPUs (AMD EPYC).", "r²SCAN single points without a core hole and with each, in VASP, from a semilocal warm-up, 3 runs (143 to 144 atoms): 664 to 1,071 s each on 16 vCPUs (AMD EPYC).", "HSE06 single point without a core hole, in VASP, from a semilocal warm-up, 3 runs (143 to 144 atoms): 1,276 to 1,627 s each on 16 vCPUs (AMD EPYC, Intel Xeon).", "HSE06 single point with a core hole, in VASP, from a semilocal warm-up, 8 runs (143 to 144 atoms): 953 to 1,682 s each on 16 vCPUs (AMD EPYC, Intel Xeon).", "PBEsol single points without a core hole and with each, in VASP, from a semilocal warm-up, 3 runs (143 to 144 atoms): 350 to 719 s each on 16 vCPUs (AMD EPYC, Intel Xeon).", "PBEsol single point without a core hole, in VASP, from a semilocal warm-up (144 atoms): 122 s on 16 vCPUs (AMD EPYC)."]}